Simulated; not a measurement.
{"formula": "SrMg2FeH8", "space_group": "P-3m1", "property": "quasiparticle band gap", "method": {"name": "G₀W₀ from r²SCAN with the DFT code's correction for the incomplete basis, without phonons or spin–orbit coupling, but for the values that name the coupling", "program": "The DFT code, with the basis correction from", "known_error": "In our tests on 9 compounds of Fe, Co or Ni, G₀W₀ from r²SCAN with the basis correction and the self-energy's diagonal alone missed 9 measured band gaps by 0.3 eV on average (by 35% in the median) and by 0.4 at worst, and was too wide in 8 and too narrow in 1. Spin–orbit coupling was included in 7 of those tests."}, "notes": ["If the gap lies between d levels of Fe, it is among the least sure in GW, and can change by over 0.5 eV with the functional that GW starts from.", "For the gap with spin–orbit coupling, each band edge is moved as the coupling moves it in r²SCAN.", "Excitons absorb light below this gap: by some tens of meV in a covalent semiconductor, by up to several tenths of an eV in an oxide, and by 1 to 4 eV where molecular ions or separate groups, such as NO₂⁻ or VO₄³⁻, hold them."], "values": {"band_gap_eV": 3.44, "gap_type": "indirect", "valence_top_at": "L", "conduction_bottom_at": "M", "least_direct_gap_eV": 3.58, "least_direct_gap_at": "M", "numerical_error_eV": 0.26, "quasiparticle_weight_at_valence_top": 0.7, "quasiparticle_weight_at_conduction_bottom": 0.77, "gap_between_the_same_states_in_r²SCAN_eV": 2.25, "gap_between_the_same_states_with_bare_exchange_eV": null, "band_gap_with_spin_orbit_eV": 3.44, "least_direct_gap_with_spin_orbit_eV": 3.57}, "structure": {"cell": {"a": 4.468, "c": 6.539}, "sites": [["Sr", "1a", 0, 0, 0], ["Mg", "2d", "1/3", "2/3", 0.3791], ["Fe", "1b", 0, 0, 0.5], ["H", "2d", "1/3", "2/3", 0.0882], ["H", "6i", 0.1611, 0.8389, 0.643]], "relaxed_in": "r²SCAN", "starting_structure": "a calculated one from the Materials Project"}, "ground_state": {"method": "r²SCAN", "program": "dft", "energy_above_hull_meV_per_atom": 0, "band_gap_eV": 2.25, "magnetic_order": "none"}, "notes_on_the_results": {"notes": ["On 75 k-points, with the screening and the empty bands cut off at 100 eV, G₀W₀'s gap is an unconverged 3.21 eV between the final edge states. Extrapolating the mesh, from 48 and 75 points, changes that by 0.00 eV. The DFT code's own correction for the incomplete basis, taken from two further runs on that finer mesh, one without it and one with it and with the program's own choice of bands and screening cutoff, changes it by +0.23 eV. An edge lies between the mesh's points, where the correction is interpolated. The numerical error is about ±0.26 eV, mostly from the basis. The basis's share of that error isn't measured for this crystal, but is taken as 40% of the correction, and at least 0.25 eV.", "An edge lies at a k-point that only the coarser mesh has, so the gap with bare exchange isn't given.", "The compact d levels of Fe converge very slowly with the basis in GW, so where they form a band edge, the gap rests on the DFT code's correction for that basis, and may be off by a few tenths of an eV.", "Spin–orbit coupling changes r²SCAN's gap by under 0.02 eV.", "As is usual, this G₀W₀ takes only the self-energy's diagonal, and linearises the quasiparticle equation. The weights Z are from the runs without the basis correction.", "The DFT code gives the quasiparticle levels and their correction for the basis, and our own scripts extrapolate them in k-points and interpolate them onto a denser mesh of k-points."]}, "run_times": {"this_property": ["G₀W₀@r²SCAN quasiparticle energies with their ground state, 2 runs (12 atoms, 284 bands, 100 eV screening cutoff): 17 s (48 k-points) and 27 s (75 k-points) on 4 vCPUs (Intel Xeon).", "r²SCAN single point with band energies (12 atoms, 100 k-points, bands at 19 k-points): 8 s on 4 vCPUs (Intel Xeon).", "G₀W₀@r²SCAN quasiparticle energies without the basis correction, with their ground state (12 atoms, 75 k-points, 284 bands, 100 eV screening cutoff): 34 s on 4 vCPUs (Intel Xeon).", "G₀W₀@r²SCAN quasiparticle energies with the basis correction, with their ground state (12 atoms, 75 k-points, 186 bands, 100 eV screening cutoff): 43 s on 4 vCPUs (Intel Xeon).", "r²SCAN+SOC single point with band energies (12 atoms, 100 k-points, with a search for the band edges over many further k-points): 4 s on 16 vCPUs (Intel Xeon).", "Together these used 9.7 vCPU-minutes."]}}